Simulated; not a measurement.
{"formula": "InAlSb2", "space_group": "P-4m2", "property": "Seebeck coefficient against doping and temperature", "of": {"carriers": "holes"}, "method": {"name": "Boltzmann equation at a constant relaxation time, on r²SCAN's bands with spin–orbit coupling and without rVV10", "program": "The DFT code and BoltzTraP2 26.3.1", "known_error": "In our tests on 18 doped crystals with gaps under 1 eV in r²SCAN, it missed 76 measured coefficients by 24 μV/K in the median, and nine in ten by under 100."}, "notes": ["BoltzTraP2 interpolated the bands from 321 k-points that symmetry leaves distinct, and misses further points near the edges by about 1 meV.", "Each mass is that of one parabolic band with as many holes and the same conductivity or Seebeck coefficient. Those are of the holes alone, and count the undoped crystal's own among them.", "The values without an axis are for grains of all orientations side by side.", "While one sign of carrier conducts, the coefficient depends on how the relaxation time changes with energy, and not on its length. The second set of values has scattering in proportion to the density of states, which in doped crystals missed measurements by more, nearly always falling short, and sometimes had the wrong sign.", "Doping only moves the Fermi level in the static crystal's bands, which is crude at 10²¹ per cm³. Phonon drag and polarons are left out, and whether the crystal can be so doped or so heated isn't calculated.", "The remaining notes are on the crystal's structure and ground state.", "Without spin–orbit coupling, a narrow gap in r²SCAN+rVV10 of a compound of Sb, Te, Hg or Tl can be too wide as well as too narrow.", "With spin–orbit coupling a gap in r²SCAN+rVV10 is usually too narrow, so it needn't be nearer the real one than the gap without."], "caution": "Some of these results are doubtful; see the notes after them.", "values": {"net_doping_per_cm3": [1e+18, 1e+19, 1e+20, 1e+21], "seebeck_coefficient_microvolt_per_K": {"300 K": [334, 186, 87, 27], "600 K": [497, 310, 153, 55], "900 K": [464, 381, 205, 84]}, "seebeck_coefficient_with_scattering_by_density_of_states_microvolt_per_K": {"300 K": [205, 62, 43, 3], "600 K": [353, 175, 78, 11], "900 K": [349, 256, 114, 22]}, "seebeck_coefficient_by_axis_microvolt_per_K": {"a": {"300 K": [322, 178, 87, 26], "600 K": [490, 304, 152, 54], "900 K": [463, 378, 204, 83]}, "c": {"300 K": [374, 209, 87, 28], "600 K": [514, 322, 155, 58], "900 K": [468, 388, 208, 85]}}, "conductivity_over_relaxation_time_1e18_per_ohm_m_s": {"300 K": [0.094, 0.77, 6.5, 50], "600 K": [0.071, 0.69, 6.2, 49], "900 K": [0.072, 0.63, 6.0, 48]}, "conductivity_over_relaxation_time_by_axis_1e18_per_ohm_m_s": {"a": {"300 K": [0.11, 0.84, 6.6, 50], "600 K": [0.075, 0.72, 6.4, 50], "900 K": [0.075, 0.65, 6.1, 49]}, "c": {"300 K": [0.067, 0.64, 6.1, 49], "600 K": [0.062, 0.61, 5.9, 48], "900 K": [0.066, 0.58, 5.6, 47]}}, "undoped_seebeck_coefficient_microvolt_per_K": {"600 K": -324, "900 K": -230}, "undoped_seebeck_coefficient_with_scattering_by_density_of_states_microvolt_per_K": {"600 K": -269, "900 K": -202}, "undoped_seebeck_coefficient_by_axis_microvolt_per_K": {"a": {"600 K": -305, "900 K": -226}, "c": {"600 K": -364, "900 K": -238}}, "undoped_conductivity_over_relaxation_time_1e18_per_ohm_m_s": {"600 K": 0.0014, "900 K": 0.041}, "undoped_conductivity_over_relaxation_time_by_axis_1e18_per_ohm_m_s": {"a": {"600 K": 0.0014, "900 K": 0.042}, "c": {"600 K": 0.0013, "900 K": 0.039}}, "undoped_carriers_of_each_sign_per_cm3": {"600 K": 6200000000000000.0, "900 K": 2.1e+17}, "fermi_level_below_the_valence_band_top_eV": {"300 K": [-0.02, 0.05, 0.17, 0.5], "600 K": [-0.14, -0.01, 0.15, 0.49], "900 K": [-0.28, -0.1, 0.11, 0.47]}, "conductivity_mass_in_electron_masses": {"300 K": [0.3, 0.36, 0.44, 0.56], "600 K": [0.4, 0.41, 0.45, 0.57], "900 K": [0.44, 0.45, 0.47, 0.59]}, "seebeck_mass_in_electron_masses": {"300 K": [0.29, 0.4, 0.66, 0.89], "600 K": [0.52, 0.55, 0.68, 0.93], "900 K": [0.64, 0.65, 0.72, 0.97]}, "highest_power_factor_over_relaxation_time_1e10_W_per_m_K2_s": {"300 K": 4.9, "600 K": 16, "900 K": 34}, "doping_at_that_power_factor_per_cm3": {"300 K": 1e+20, "600 K": 2e+20, "900 K": 1e+21}, "seebeck_coefficient_at_that_power_factor_microvolt_per_K": {"300 K": 88, "600 K": 105, "900 K": 84}, "with_a_coefficient_of_at_least_100_microvolt_per_K": {"highest_power_factor_over_relaxation_time_1e10_W_per_m_K2_s": {"300 K": 4.8, "900 K": 32}, "doping_at_that_power_factor_per_cm3": {"300 K": 7e+19, "900 K": 6e+20}, "seebeck_coefficient_at_that_power_factor_microvolt_per_K": {"300 K": 100, "900 K": 102}}, "gap_of_these_bands_eV": 0.81}, "structure": {"cell": {"a": 4.476, "c": 6.34}, "sites": [["In", "1a", 0, 0, 0], ["Al", "1c", 0.5, 0.5, 0.5], ["Sb", "2g", 0, 0.5, 0.2669]], "relaxed_in": "r²SCAN+rVV10", "starting_structure": "a calculated one from the Materials Project"}, "ground_state": {"method": "r²SCAN+rVV10", "program": "dft", "energy_above_hull_meV_per_atom": 8, "magnetic_order": "none"}, "notes_on_the_results": {"notes": ["The undoped crystal's own electrons and holes change the coefficient by 10 μV/K or more up to 10¹⁸ per cm³ at 900 K, and the second set's often at heavier doping and lower temperature too. Those values hang on the gap, and on giving electrons and holes the same relaxation time. r²SCAN usually makes a gap too narrow. HSE06 gives these bands a gap of 1.02 eV.", "The bands have a gap of 0.81 eV, against a gap of 1.02 eV without spin–orbit coupling.", "Within 0.3 eV of their top, the valence bands have maxima at Γ (one valley) and at Γ (one valley, 0.11 eV lower).", "The undoped values hang on the gap, and the coefficient above all on the assumption that electrons and holes have the same relaxation time. At 600 K they hold only for a perfect crystal, since a real one's defects can outnumber so few carriers. At 300 K the gap is too wide for the sums to give them.", "The highest power factor is sought among the dopings of 10¹⁷ to 10²¹ per cm³ that give the coefficient the carriers' own sign, and leave the Fermi level within 0.5 eV of the gap. At 900 K it is still rising at one of those limits. At 300 and 900 K its coefficient is under 100 μV/K in size, so the carriers' own conduction of heat would leave a poor thermoelectric.", "The remaining notes are on the crystal's structure and ground state.", "The crystal lies 8 meV per atom above another structure of this formula, one from Alexandria in space group I-42d."]}, "run_times": {"this_property": ["r²SCAN single point, 2 runs (4 atoms): 3 s (294 k-points) and 6 s (72 k-points) on 4 vCPUs.", "r²SCAN single point with band energies, 2 runs (4 atoms, 72 k-points): 10 s (bands at 27 k-points) and 13 s (bands at 66 k-points) on 4 vCPUs (Intel Xeon).", "r²SCAN+SOC single point with band energies (4 atoms, 72 k-points, bands at 40 k-points): 17 s on 4 vCPUs (AMD EPYC).", "r²SCAN+SOC single point with band energies, 3 runs (4 atoms, 72 k-points): from 8 s (bands at 78 k-points) to 13 s (bands at 114 k-points) on 16 vCPUs, summing to 30 s.", "BoltzTraP2, band interpolation and Boltzmann transport (4 atoms, 14 bands, 321 irreducible k-points): 23 s on 4 vCPUs (Intel Xeon).", "BoltzTraP2, band interpolation and search for valleys (4 atoms, 14 bands, 321 irreducible k-points): 17 s on 4 vCPUs (Intel Xeon).", "Together these used 14 vCPU-minutes."]}}